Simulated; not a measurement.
{"formula": "Ta3N5", "space_group": "Cmcm", "property": "a dopant's or impurity's charge states, levels and formation energy", "of": {"defect": "Ga on Ta's site", "site": ["Ta", "8f", 0, 0.1334, 0.56]}, "series": ["Guests on Ta's site in Ta3N5 (Cmcm)", "Ga on Ta's site in different crystals"], "results": {"r²SCAN": {"method": {"name": "r²SCAN supercell at one k-point, searched from several starting structures in PBEsol, corrected for its size, and set against HSE06's band edges, with the energies of the states that are stable or nearly so from a larger supercell of 160 atoms", "program": "VASP 6.6.1 for the supercells and the alignment of the band edges, and our DFT code for the host's permittivities, gap in HSE06 and competing phases, with our own scripts for the search, the relaxations and the size correction", "known_error": "As it's run here, against 16 measured levels of s and p elements on a site (12 in Si or Ge), this method was 0.09 eV off on average, or 7% of the gap (34% at worst), where guessing mid-gap is 31% off. That passed our mark. It gave no value for 2 more. The tests of the method as it's run here weren't blind: the calculation, and our rules for which values count, were refined after results on those cases had been seen, though nothing was fitted to them. Formation energies were checked only for 8 interstitial 3d metals in Si, and were 0.43 eV (16%) from measured ones on average, and mostly too low.", "formation_energies": "They are VASP's, all raised by 0.06 eV, which is our DFT code's difference from it on single points at a charge of −2, each with its own elements. That is because VASP's PAW files here are lighter."}, "values": {"host_band_gap_in_HSE06_eV": 2.27, "stable_charges": null, "transition_levels": [{"charges": "+1/0", "above_valence_band_eV": null, "below_conduction_band_eV": null}, {"charges": "0/-2", "above_valence_band_eV": null, "below_conduction_band_eV": null}], "formation_energy_with_fermi_level_at_valence_band_top_eV": {"+1": 2.95, "0": null, "-2": 5.87}, "formation_energy_with_fermi_level_in_mid_gap_eV": null, "growth_for_these_energies": {"chemical_potentials_from_elements_at_0_K_eV": {"Ga": -0.32, "Ta": -1.74}, "in_equilibrium_with": ["solid GaN from the Materials Project", "solid Ta₃N₄ (structure from our own calculations)"]}, "unpaired_electrons": {"+1": 1, "-2": 0}}, "bader_charges": {"method": "Bader's partition of r²SCAN's density in our DFT code, on VASP's structures and spins, in units of e. They are usually much smaller than formal charges.", "by_the_cell's_charge": {"+1": {"guest": 1.81, "atom_that_it_replaces": 2.69, "nearest_neighbours": [{"element": "N", "count": 5, "mean_charge": -1.62, "in_the_perfect_crystal": -1.65}]}, "−2": {"guest": 1.79, "atom_that_it_replaces": 2.69, "nearest_neighbours": [{"element": "N", "count": 5, "mean_charge": -1.61, "in_the_perfect_crystal": -1.62}]}}}, "second_code": {"method": "Our DFT code repeated the stable states in r²SCAN as single points on VASP's structures and spins, with its own PAW files and its own energies of the elements. It then searched each for a lower electronic state, with the spin free and the atoms held. The structures, the band edges, any change in a larger supercell and any hydrogen-like estimate are taken from the first calculation, so those aren't checked.", "search_by_charge": {"+1": "It found no state more than 0.05 eV lower.", "−2": "It found no state more than 0.05 eV lower."}}}, "HSE06": {"method": {"name": "HSE06 supercell at one k-point, with the atoms relaxed from where r²SCAN left them after a search in PBEsol, and corrected for its size, with r²SCAN's changes of energy in a larger supercell of 160 atoms", "program": "Our DFT code, after the semilocal runs in VASP 6.6.1, with our own scripts for the search, the relaxations and the size correction", "known_error": "As it's run here, against 18 measured levels of s and p elements on a site (13 in Si or Ge), this method was 0.08 eV off on average, or 9% of the gap (36% at worst), and mostly too high, where guessing mid-gap is 32% off. That passed our mark. The tests of the method as it's run here weren't blind: the calculation, and our rules for which values count, were refined after results on those cases had been seen, though nothing was fitted to them."}, "values": {"host_band_gap_eV": 2.27, "stable_charges": null, "transition_levels": [{"charges": "+2/+1", "above_valence_band_eV": 0.98, "below_conduction_band_eV": 1.3}, {"charges": "+1/-2", "above_valence_band_eV": null, "below_conduction_band_eV": null}], "capture_of_a_carrier": {"charge_before": 2, "captures": "electron", "zero_phonon_line_eV": 1.3, "relaxation_energy_eV": 0.8, "mean_phonon_energy_meV": 104, "huang_rhys_factor": null, "classical_barrier_to_nonradiative_capture_eV": 0.07, "emission_peak_if_radiative_eV": null, "emission_width_at_300_K_eV": null}}}, "DD-RSH-CAM": {"method": {"name": "DD-RSH-CAM supercell at one k-point, with the atoms relaxed from where r²SCAN left them after a search in PBEsol, and corrected for its size, with r²SCAN's changes of energy in a larger supercell of 160 atoms", "program": "Our DFT code, after the semilocal runs in VASP 6.6.1, with our own scripts for the search, the relaxations and the size correction", "known_error": "As it's run here, against 16 measured levels of s and p elements on a site (13 in Si or Ge), this method was 0.10 eV off on average, or 10% of the gap (42% at worst), and mostly too high, where guessing mid-gap is 31% off. That passed our mark. It gave no value for 2 more. The tests of the method as it's run here weren't blind: the calculation, and our rules for which values count, were refined after results on those cases had been seen, though nothing was fitted to them."}, "values": {"host_band_gap_eV": 2.31, "stable_charges": null, "transition_levels": [{"charges": "+2/+1", "above_valence_band_eV": 1.07, "below_conduction_band_eV": 1.24}, {"charges": "+1/-2", "above_valence_band_eV": null, "below_conduction_band_eV": null}], "capture_of_a_carrier": {"charge_before": 2, "captures": "electron", "zero_phonon_line_eV": 1.24, "relaxation_energy_eV": 0.8, "mean_phonon_energy_meV": 102, "huang_rhys_factor": null, "classical_barrier_to_nonradiative_capture_eV": 0.06, "emission_peak_if_radiative_eV": null, "emission_width_at_300_K_eV": null}}}}, "agreement": "This defect has no settled list of stable charges in r²SCAN, HSE06 or DD-RSH-CAM, so the functionals aren't compared on those, or on whether it has donor or acceptor levels. The one level that can be compared is (+2/+1): HSE06 and DD-RSH-CAM put it 43% and 46% of the way up their gaps, and differ by 3% of the gap. Levels that aren't settled in r²SCAN, HSE06 and DD-RSH-CAM are left out of this comparison, and may differ more. These results aren't independent: the hybrids start from r²SCAN's structures and spins, or from each other's, and try no other charge, and r²SCAN takes HSE06's band edges.", "explaining_quantities": {"about": "These are for the first supercell, and the charges that came out stable, except those whose energy is only an estimate. Each functional relaxes from the last one's structure, and stops once it's predicted to gain under 8 meV more (16 in r²SCAN, after its first step), so distances may be a few hundredths of an Å off its own minimum, or still the last one's. One k-point can split bonds that should be equal, by as much as 6% for a soft centre in a narrow gap, and so a splitting of that size doesn't show a real distortion. A guest's move off its site may be false too. Orbitals are Kohn–Sham ones at the supercell's one k-point, which misses the band edges, and count from that functional's own valence-band top with no correction for the cell's charge, so they aren't transition levels. The nearest atoms needn't all be bonded.", "host_band_edges_on_r²SCAN's_structure_with_the_mean_potentials_aligned": {"r²SCAN": {"valence_band_top_eV": 0.0, "conduction_band_bottom_eV": 1.58}, "HSE06": {"valence_band_top_eV": -0.42, "conduction_band_bottom_eV": 1.85}}, "host_static_permittivity_in_r²SCAN_principal_values": [33.6, 38.1, 57.0], "r²SCAN": {"moments_and_shares": "within VASP's atomic spheres", "nearest_atoms_of_the_replaced_atom_Å": {"N": [1.95, 2.03, 2.03, 2.04, 2.23, 2.26]}, "by_charge": {"+1": {"is_settled": false, "nearest_atoms_Å": {"N": [1.93, 2.01, 2.01, 2.03, 2.12, 3.06]}, "guest_off_its_site_Å": 0.26, "largest_move_of_a_host_atom_Å": 0.76, "the_cell's_moment_μB": 1, "moment_on_the_guest_μB": 0.0, "highest_filled_orbital": {"eV": 0.12, "percent_on_the_guest": 0}, "lowest_empty_orbital": {"eV": 1.28, "percent_on_the_guest": 0}}, "-2": {"is_settled": false, "nearest_atoms_Å": {"N": [1.92, 2.0, 2.0, 2.08, 2.33, 2.52]}, "guest_off_its_site_Å": 0.09, "largest_move_of_a_host_atom_Å": 0.17, "the_cell's_moment_μB": 0, "highest_filled_orbital": {"eV": -0.14, "percent_on_the_guest": 1}, "lowest_empty_orbital": {"eV": 2.13, "percent_on_the_guest": 0}}}}, "HSE06": {"moments_and_shares": "Hirshfeld's and Voronoi's, in our DFT code", "nearest_atoms_of_the_replaced_atom_Å": {"N": [1.95, 2.03, 2.04, 2.04, 2.23, 2.25]}, "by_charge": {"+2": {"is_settled": false, "nearest_atoms_Å": {"N": [1.94, 2.01, 2.02, 2.02, 2.21, 3.11]}, "guest_off_its_site_Å": 0.27, "largest_move_of_a_host_atom_Å": 0.81, "the_cell's_moment_μB": 0, "highest_filled_orbital": {"eV": -0.25, "percent_on_the_guest": 0}, "lowest_empty_orbital": {"eV": 1.88, "percent_on_the_guest": 0}}, "+1": {"is_settled": false, "nearest_atoms_Å": {"N": [1.93, 2.02, 2.03, 2.03, 2.13, 3.09]}, "guest_off_its_site_Å": 0.27, "largest_move_of_a_host_atom_Å": 0.79, "the_cell's_moment_μB": 1, "moment_on_the_guest_μB": 0.0, "highest_filled_orbital": {"eV": 0.23, "percent_on_the_guest": 0}, "lowest_empty_orbital": {"eV": 2.24, "percent_on_the_guest": 0}}, "-2": {"is_settled": false, "nearest_atoms_Å": {"N": [1.92, 2.01, 2.01, 2.07, 2.35, 2.54]}, "guest_off_its_site_Å": 0.1, "largest_move_of_a_host_atom_Å": 0.18, "the_cell's_moment_μB": 0, "highest_filled_orbital": {"eV": -0.16, "percent_on_the_guest": 1}, "lowest_empty_orbital": {"eV": 2.86, "percent_on_the_guest": 0}}}}, "DD-RSH-CAM": {"moments_and_shares": "Hirshfeld's and Voronoi's, in our DFT code", "nearest_atoms_of_the_replaced_atom_Å": {"N": [1.95, 2.03, 2.04, 2.04, 2.23, 2.25]}, "by_charge": {"+2": {"is_settled": false, "nearest_atoms_Å": {"N": [1.95, 2.01, 2.02, 2.03, 2.19, 3.11]}, "guest_off_its_site_Å": 0.27, "largest_move_of_a_host_atom_Å": 0.81, "the_cell's_moment_μB": 0, "highest_filled_orbital": {"eV": -0.24, "percent_on_the_guest": 0}, "lowest_empty_orbital": {"eV": 2.01, "percent_on_the_guest": 0}}, "+1": {"is_settled": false, "nearest_atoms_Å": {"N": [1.94, 2.01, 2.04, 2.04, 2.12, 3.09]}, "guest_off_its_site_Å": 0.27, "largest_move_of_a_host_atom_Å": 0.79, "the_cell's_moment_μB": 1, "moment_on_the_guest_μB": 0.0, "highest_filled_orbital": {"eV": 0.26, "percent_on_the_guest": 0}, "lowest_empty_orbital": {"eV": 2.33, "percent_on_the_guest": 0}}, "-2": {"is_settled": false, "nearest_atoms_Å": {"N": [1.92, 2.01, 2.02, 2.07, 2.34, 2.53]}, "guest_off_its_site_Å": 0.1, "largest_move_of_a_host_atom_Å": 0.18, "the_cell's_moment_μB": 0, "highest_filled_orbital": {"eV": -0.17, "percent_on_the_guest": 1}, "lowest_empty_orbital": {"eV": 2.9, "percent_on_the_guest": 0}}}}}, "structure": {"host": {"relaxed_in": "r²SCAN", "relaxed_by": "our DFT code", "cell": {"a": 3.872, "b": 10.262, "c": 10.298}, "sites": [["Ta", "4c", 0, 0.1966, 0.25], ["Ta", "8f", 0, 0.1334, 0.56], ["N", "4c", 0, 0.763, 0.25], ["N", "8f", 0, 0.047, 0.1187], ["N", "8f", 0, 0.3079, 0.0741]], "starting_structure": "a measured one from the Crystallography Open Database"}, "defect_in_r²SCAN": {"supercell_vectors_Å": [[0.0, -10.262, 0.0], [0.0, 0.0, 10.298], [-9.681, -5.131, 0.0]], "the_16_nearest_atoms_from_the_guest_by_charge_Å": {"+1, not settled": [["N", 0.0, -1.91, 0.25], ["N", -1.96, 0.46, -0.03], ["N", 1.96, 0.46, -0.03], ["N", 0.0, 0.99, 1.78], ["N", 0.0, 1.49, -1.51], ["N", 0.0, -1.29, -2.77], ["Ta", -2.04, 1.62, 1.71], ["Ta", 2.05, 1.62, 1.71], ["Ta", 1.94, 2.21, -1.42], ["Ta", -1.94, 2.21, -1.43], ["Ta", 0.0, -2.97, -1.4], ["Ta", -0.01, 0.64, -3.38], ["Ta", -0.01, 0.04, 3.47], ["N", 1.98, 3.15, 0.4], ["N", 0.0, -1.91, 3.22], ["N", -2.0, 3.15, 0.4]], "-2, not settled": [["N", 0.01, -1.83, 0.57], ["N", -1.87, 0.68, 0.08], ["N", 1.88, 0.68, 0.08], ["N", 0.0, -0.79, -1.92], ["N", 0.01, 1.2, 2.0], ["N", 0.0, 2.0, -1.54], ["Ta", 0.01, -2.6, -1.29], ["Ta", -1.9, 1.81, 1.9], ["Ta", 1.92, 1.81, 1.89], ["Ta", -0.01, 0.71, -3.21], ["Ta", -1.9, 2.45, -1.28], ["Ta", 1.91, 2.45, -1.28], ["N", 0.01, -1.78, 3.26], ["Ta", 0.01, -3.29, 1.85], ["Ta", -3.8, 0.08, -0.06], ["Ta", 3.81, 0.09, -0.05]]}}}, "notes": {"on all the methods": ["Charges from +2 to −2 were calculated, in a supercell of 80 atoms whose images lie 10.3 Å apart. There, at one mean-value k-point, away from Γ, VASP relaxed 106 defect structures with PBEsol, and then, with r²SCAN, the best at each charge that the defect held. A relaxation stops, often at its first step in the second functional, once it is predicted to gain under 4 meV more in the first or 8 meV in the second (16 after its first step), and that gain is counted. One that runs out of steps may have up to 50 meV left. The size correction (after Kumagai and Oba) uses a static permittivity of 34 to 57 by axis. Of the structures in PBEsol, 28 began from random distortions on the reported site, at charges of +2, +1 and −2, and 20 of these came to no usable end. Where PBEsol left other forms near the best there, the lowest few were relaxed in r²SCAN too. Last, three in PBEsol began from the best structure of a nearby charge. That stage found no clearly lower state that is counted. Each of two sites of Ta had its own search through the charges. The numbers here are for the site Ta2, on which the defect costs least in r²SCAN, to within 0.05 eV, at a charge of +1.", "The levels on the other site are only for information, and are from r²SCAN's energies in the first supercell, counted from HSE06's valence-band top. On Ta1 it costs 0.01 eV more in mid-gap, and has (+4/+3) at 0.39 eV; (+3/−2) at 0.83 eV.", "Only the nearest neighbours are listed, so longer bonds may be left out.", "An element's sites are numbered in the order in which the structure lists them.", "Every value leaves out spin–orbit coupling, which in r²SCAN hardly changes the host's gap.", "The host was relaxed with its symmetry kept. On a coarser k-mesh that both codes took, VASP's gap with the supercell's PAW files differs from our DFT code's in HSE06 by −0.074 eV (−3.2%), and in DD-RSH-CAM by −0.147 eV (−6.4%). The conduction-band bottom is set by our DFT code's gap, so depths below it from VASP's cells would change by as much against VASP's own.", "DD-RSH-CAM's share of exact exchange comes from the electronic permittivity in r²SCAN, and wasn't made self-consistent. Fitted to the screening in the random-phase approximation on r²SCAN's bands, its inverse range is 1.43 Å⁻¹.", "The search can still miss a lower structure. In 91 settled defects of a random sample, twelve further random starting structures at each charge that they held lowered the least energy at some Fermi level by over 0.1 eV in 11, in r²SCAN's first supercell. The median of those falls was 0.4 eV (17% of the gap), and the largest 1.9 eV. Counting unstable charges too, 27 of 424 states fell by over 0.1 eV. This record's values include no such further random structures.", "To scale any error here, 0.1 eV is 4.4% of this crystal's gap in HSE06. The tests and other runs of ours that the methods' notes cite mostly used earlier builds of the programs."], "on r²SCAN": ["Aligned by the mean electrostatic potential, HSE06's valence-band top lies 0.42 eV below r²SCAN's, and its conduction-band bottom 0.26 eV above r²SCAN's, whose gap is 1.58 eV with the supercell's settings. Unless it is said below, a deep level stays put while those edges move, so its depth changes by that edge's shift.", "With r²SCAN, VASP also relaxed the states that are stable or nearly so in a larger supercell, of 160 atoms whose images lie 12.9 Å apart, and corrected them likewise. That changed their energies by −0.02 eV at +1, +0.05 eV at 0, +0.08 eV at −1 and +0.04 eV at −2. The results include those changes, while the structures are the first cell's. Any other charge takes the change of the nearest one that was repeated. Counting from the valence-band top, the first cell alone gave (+1/−2) unsettled at 0.95 eV.", "The level (0/−2) isn't given: a further electron may well be held like the one before it, but this method can't show how deeply. The charge of −2 may not be stable at all, since the state at a charge of 0 may lie lower.", "At a charge of −2, it has 5 N at 1.92 to 2.33 Å, where Ta had 6 N at 1.95 to 2.26 Å (of which 1 N is now 2.52 Å away). At a charge of +1, with one unpaired electron and 76% of the atoms' spin on two N, it has 5 N at 1.93 to 2.12 Å, where Ta had 6 N at 1.95 to 2.26 Å (of which 1 N is now 3.06 Å away), and lies 0.3 Å off the site, and 2 N atoms have moved 0.7 to 0.8 Å off their sites, and two N have formed a bond of 1.37 Å.", "By these energies the crystal can't form from N₂ at 1000 K and 1 bar (−1.03 eV for N), so the growth that needs the least of that gas is taken, whether or not it is the best.", "These further numbers aren't settled. A state at a charge of +2 isn't counted, since this method can't put a further, loosely held hole on the same footing as the trapped first one. If it is counted, then by r²SCAN's own states, at +2, +1, 0, −1 and −2, without the trapped one, (+2/+1) lies 0.81 eV above the valence-band top, (+1/−2) lies 0.97 eV above the valence-band top and (+1/0) lies 0.15 eV inside the conduction band. The distortion that traps the hole costs 0.61 eV, so that its light would peak at 1.41 eV.", "There is only a bound on the energy at a charge of 0, so the levels on either side aren't settled, and nor is the energy in mid-gap.", "These numbers aren't settled, and are only for information. The charges that came out stable are +1 and −2. With the Fermi level at the valence-band top, the formation energy came out at 5.22 eV or less at a charge of 0. A bound isn't a run's energy, but that of the next charge with a weakly bound carrier added. Counted from the valence-band top, the runs put the level (+1/−2) at 0.97 eV. In mid-gap the formation energy came out at 3.60 eV.", "With the Fermi level at the valence-band top, the formation energy is 5.63 eV at a charge of −1. By these runs that charge is never stable.", "The chemical potentials rest on energies at 0 K in r²SCAN, by our DFT code, of the elements, the host and any competing phases, each relaxed within its symmetry and searched for lower magnetic states in small cells. Those phases were picked from lists of known and predicted crystals by earlier calculations and learned potentials' estimates, so one may have been missed. Unmeasured cells that seem to be only the host with a little of the guest weren't counted.", "The potentials depend on a compound of which our lists have no measured structure. If it isn't really so stable, the defect would usually cost less."], "on HSE06": ["Our DFT code then relaxed the perfect cell and six of the defect's structures in HSE06, on the same lattice. The perfect cell's atoms moved by up to 0.01 Å, which gained 0.03 eV, and the defect's structures were given the same moves beforehand. The valence-band top and the gap of 2.27 eV are HSE06's by our DFT code for the crystal's own cell, whose atoms were relaxed likewise, but on a k-mesh and with its symmetry kept. That hardly changed the gap.", "At each structure's end our DFT code searched for a lower electronic state, with the net spin free. The atoms were held in that search, so it can miss a state that is lower only once they have moved. For the states that count it found none more than 0.03 eV lower.", "With r²SCAN, VASP also relaxed the states that are stable or nearly so in a larger supercell, of 160 atoms whose images lie 12.9 Å apart, and corrected them likewise. That changed their energies by −0.02 eV at +1, +0.05 eV at 0, +0.08 eV at −1 and +0.04 eV at −2. HSE06 wasn't run in that cell, and its energies at those charges are given the same changes. Any other charge takes the change of the nearest one that was repeated.", "As the Fermi level rises through the gap, the defect's charge seems to go from +2 to +1, then −2. (+2/+1) lies 0.98 eV above the valence-band top and 1.30 eV below the conduction-band bottom. (+1/−2) isn't settled: at a charge of 0, a further electron may well be held like the one before it, but this method can't show by how much. Whatever that state's energy, the charges +1 and −1 cross 1.47 eV above the valence-band top and 0.80 eV below the conduction-band bottom, so the donor level is at least that deep. The charge of −2 may not be stable at all, since the state at a charge of 0 may lie lower.", "Counting from the valence-band top, the study from r²SCAN's energies, in the same gap, has (+1/−2) unsettled at 0.97 eV.", "At a charge of −2, it has 5 N at 1.92 to 2.35 Å, where Ta had 6 N at 1.95 to 2.25 Å (of which 1 N is now 2.54 Å away). At a charge of +1, with one unpaired electron and 72% of the atoms' spin on two N, it has 5 N at 1.93 to 2.13 Å, where Ta had 6 N at 1.95 to 2.25 Å (of which 1 N is now 3.09 Å away), and lies 0.3 Å off the site, and 2 N atoms have moved 0.7 to 0.8 Å off their sites, and two N have formed a bond of 1.34 Å. At a charge of +2, it has 5 N at 1.94 to 2.21 Å, where Ta had 6 N at 1.95 to 2.25 Å (of which 1 N is now 3.11 Å away), and lies 0.3 Å off the site, and 2 N atoms have moved 0.8 Å off their sites, and two N have formed a bond of 1.24 Å.", "The defect's own relaxation in HSE06 gained 0.07 eV at +2, 0.06 eV at +1, 0.02 eV at 0, 0.25 eV at −1 and 0.01 eV at −2.", "At a charge of +2 the defect can capture an electron from the conduction-band bottom, which frees 1.30 eV. The atoms then move, by 2.7 amu^½ Å in mass-weighted distance, and give 0.80 eV to phonons, so the emission peaks at 0.49 eV. Of that relaxation, 0.15 eV is the correction for the cell's size, mostly for the ions' polarisation beyond it. The motion and its forces are only those within the cell. By the forces that set off that motion, the phonons' mean energy is 104 meV. That makes the band 0.68 eV wide at half its height in the cold, and 0.69 eV at 300 K. The two states' parabolas cross 0.07 eV up, which is the classical barrier to capture without light. Any error in HSE06's gap passes into these energies. Stiff modes rule the phonons' mean energy, and far softer ones the atoms' motion, so that Huang–Rhys factor can't be trusted. By these energies so much of what the capture frees goes to phonons that it would hardly give light, so its peak and width are only for information. This hybrid's light, as it's calculated here, wasn't checked against measurement.", "These further numbers aren't settled. By HSE06's own states, at +2, +1, 0, −1 and −2, (+1/−2) lies 1.11 eV above the valence-band top, and (+1/0) lies 0.04 eV inside the conduction band.", "The search can miss holes that are trapped on separate anions, and the hybrid was given a further start for them only where its notes say so, on one choice of atoms. So a state with several holes may lie lower than any here, by some tenths of an eV or more, which would move or add levels on the valence band's side.", "This Ga has no valence electron left to give once the defect's charge is −2, so at +2 the further holes are on the host's atoms."], "on DD-RSH-CAM": ["Our DFT code then relaxed the perfect cell and six of the defect's structures in DD-RSH-CAM, on the same lattice. The perfect cell's atoms moved by up to 0.01 Å, which gained 0.04 eV, and the defect's structures were given the same moves beforehand. The valence-band top and the gap of 2.31 eV are DD-RSH-CAM's by our DFT code for the crystal's own cell, whose atoms were relaxed likewise, but on a k-mesh and with its symmetry kept. That widened the gap by 0.01 eV. DD-RSH-CAM's share of exact exchange falls from 100% at short range to 11% at long range, which is the inverse of the crystal's electronic permittivity, and is half way between at 0.3 Å. Where a band edge is made of d levels whose shell isn't full, DD-RSH-CAM's gap can be far too wide: by 1 to 3 eV in the monoxides from MnO to NiO (Liu et al., 2020, J. Phys.: Condens. Matter 32, 015502). In our tests it is 0.7 eV too wide in TiO₂, whose shell is empty, and in LiCoO₂, whose cobalt has no moment, it is 6.5 eV where HSE06 gives 4.2.", "At each structure's end our DFT code searched for a lower electronic state, with the net spin free. The atoms were held in that search, so it can miss a state that is lower only once they have moved. For the states that count it found none more than 0.03 eV lower.", "With r²SCAN, VASP also relaxed the states that are stable or nearly so in a larger supercell, of 160 atoms whose images lie 12.9 Å apart, and corrected them likewise. That changed their energies by −0.02 eV at +1, +0.05 eV at 0, +0.08 eV at −1 and +0.04 eV at −2. DD-RSH-CAM wasn't run in that cell, and its energies at those charges are given the same changes. Any other charge takes the change of the nearest one that was repeated.", "As the Fermi level rises through the gap, the defect's charge seems to go from +2 to +1, then −2. (+2/+1) lies 1.07 eV above the valence-band top and 1.24 eV below the conduction-band bottom. (+1/−2) isn't settled: at a charge of 0, a further electron may well be held like the one before it, but this method can't show by how much. Whatever that state's energy, the charges +1 and −1 cross 1.53 eV above the valence-band top and 0.78 eV below the conduction-band bottom, so the donor level is at least that deep. The charge of −2 may not be stable at all, since the state at a charge of 0 may lie lower.", "Counting from the valence-band top, the study from r²SCAN's energies, in HSE06's gap of 2.3 eV, has (+1/−2) unsettled at 0.97 eV.", "At a charge of −2, it has 5 N at 1.92 to 2.34 Å, where Ta had 6 N at 1.94 to 2.25 Å (of which 1 N is now 2.53 Å away). At a charge of +1, with one unpaired electron and 73% of the atoms' spin on two N, it has 5 N at 1.94 to 2.12 Å, where Ta had 6 N at 1.94 to 2.25 Å (of which 1 N is now 3.09 Å away), and lies 0.3 Å off the site, and 2 N atoms have moved 0.7 to 0.8 Å off their sites, and two N have formed a bond of 1.34 Å. At a charge of +2, it has 5 N at 1.95 to 2.19 Å, where Ta had 6 N at 1.94 to 2.25 Å (of which 1 N is now 3.11 Å away), and lies 0.3 Å off the site, and 2 N atoms have moved 0.8 Å off their sites, and two N have formed a bond of 1.23 Å.", "The defect's own relaxation in DD-RSH-CAM gained 0.09 eV at +2, 0.08 eV at +1, 0.03 eV at 0, 0.27 eV at −1 and 0.01 eV at −2.", "At a charge of +2 the defect can capture an electron from the conduction-band bottom, which frees 1.24 eV. The atoms then move, by 2.7 amu^½ Å in mass-weighted distance, and give 0.80 eV to phonons, so the emission peaks at 0.44 eV. Of that relaxation, 0.15 eV is the correction for the cell's size, mostly for the ions' polarisation beyond it. The motion and its forces are only those within the cell. By the forces that set off that motion, the phonons' mean energy is 102 meV. That makes the band 0.67 eV wide at half its height in the cold, and 0.69 eV at 300 K. The two states' parabolas cross 0.06 eV up, which is the classical barrier to capture without light. Any error in DD-RSH-CAM's gap passes into these energies. Stiff modes rule the phonons' mean energy, and far softer ones the atoms' motion, so that Huang–Rhys factor can't be trusted. By these energies so much of what the capture frees goes to phonons that it would hardly give light, so its peak and width are only for information. This hybrid's light, as it's calculated here, wasn't checked against measurement.", "These further numbers aren't settled. By DD-RSH-CAM's own states, at +2, +1, 0, −1 and −2, (+1/−2) lies 1.12 eV below the conduction-band bottom, and (+1/0) lies 0.06 eV inside the conduction band.", "The search can miss holes that are trapped on separate anions, and the hybrid was given a further start for them only where its notes say so, on one choice of atoms. So a state with several holes may lie lower than any here, by some tenths of an eV or more, which would move or add levels on the valence band's side.", "This Ga has no valence electron left to give once the defect's charge is −2, so at +2 the further holes are on the host's atoms."]}, "run_times": ["HSE06 single point, with a search for lower states, in our DFT code, 2 runs (80 atoms): 674 to 2,522 s each on 8 vCPUs (AMD EPYC, Intel Xeon).", "HSE06 relaxation, with a search for lower states, in our DFT code, 7 runs (80 atoms): 453 to 5,909 s each on 8 vCPUs (AMD EPYC, Intel Xeon).", "HSE06 band edges of the host in our DFT code (16 atoms): 33 s on 16 vCPUs (AMD EPYC).", "HSE06 relaxation of the host's own cell in our DFT code (16 atoms): 104 s on 8 vCPUs (AMD EPYC).", "HSE06 band edges of the host in our DFT code (16 atoms): 78 s on 8 vCPUs (AMD EPYC).", "DD-RSH-CAM single point, with a search for lower states, in our DFT code, 2 runs (80 atoms): 952 to 1,794 s each on 8 vCPUs (AMD EPYC, Intel Xeon).", "DD-RSH-CAM relaxation, with a search for lower states, in our DFT code, 7 runs (80 atoms): 1,071 to 4,865 s each on 8 vCPUs (AMD EPYC, Intel Xeon).", "DD-RSH-CAM band edges of the host in our DFT code (16 atoms): 43 s on 16 vCPUs (AMD EPYC).", "DD-RSH-CAM relaxation of the host's own cell in our DFT code (16 atoms): 138 s on 8 vCPUs (AMD EPYC).", "DD-RSH-CAM band edges of the host in our DFT code (16 atoms): 245 s on 8 vCPUs (Intel Xeon).", "HSE06 single point of a reference in our DFT code, 2 runs (1 to 4 atoms): 34 to 38 s each on 8 vCPUs (AMD EPYC).", "r²SCAN single point, with a search for lower states, in our DFT code, 3 runs (80 atoms): 65 to 257 s each on 8 vCPUs (AMD EPYC, Intel Xeon).", "r²SCAN single point of a reference in our DFT code, 2 runs (1 to 4 atoms): 4 to 5 s each on 8 vCPUs (AMD EPYC)."]}